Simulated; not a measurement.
{"formula": "CaRh2O4", "space_group": "Fd-3m", "property": "relaxed structure and formation energy", "method": {"name": "r²SCAN", "program": "dft", "known_error": "On oxides and halides in our tests, it missed measured formation enthalpies by 0.07 eV per atom and volumes by 1% on average. Its competing phases and elements may have used any of our builds. Put on one zero, their energies agreed within 0.13 meV per atom in nine of ten, but about one magnetic run in fifty ended in another state."}, "notes": ["A learned potential took the relaxation's first steps, and DFT finished it. No distortion of lower symmetry was looked for, except any that an order of spins or orbitals brings, so the crystal may be unstable against one.", "The hull is built from a list of measured and predicted phases of these elements, in the same method. Most of those were relaxed by a learned potential and then loosely by DFT, which in a few left the potential's cell as it was.", "In our tests the cohesive energies of 22 transition metals missed by 0.4 eV per atom on average, and a compound carries its elements' errors in proportion.", "The formation energy is relative to fcc Ca, fcc Rh and O₂ molecules.", "In our tests on compounds of Rh, Ir, Pd, Pt or Au with oxygen or a halogen, the gap in r²SCAN was typically 30 to 50% narrower than HSE06's, which may itself be too wide."], "structure": {"origin_choice": 2, "cell": {"a": 8.869}, "sites": [["Ca", "8a", 0.125, 0.125, 0.125], ["Rh", "16d", 0.5, 0.5, 0.5], ["O", "32e", 0.2691, 0.2691, 0.2691]], "relaxed_in": "r²SCAN", "before_relaxation": {"source": "a calculated one from the Open Quantum Materials Database", "space_group": "Fd-3m", "origin_choice": 2, "cell": {"a": 8.895}, "sites": [["Ca", "8a", 0.125, 0.125, 0.125], ["Rh", "16d", 0.5, 0.5, 0.5], ["O", "32e", 0.2684, 0.2684, 0.2684]]}}, "values": {"formation_energy_eV_per_atom": -1.596, "energy_above_hull_meV_per_atom": 67, "cohesive_energy_eV_per_atom": 5.07, "band_gap_eV": 1.62, "gap_is_direct": false, "least_direct_gap_eV": 1.81, "density_g_per_cm3": 5.9, "volume_Å3_per_atom": 12.46, "magnetic_order": "none", "dimensions_of_bonding": 3, "is_polar": false, "nearest_neighbours_Å": {"Rh–O": 2.06, "Ca–O": 2.21}, "neighbours": {"Ca": "4 O at 2.21 Å [CaO₄ tetrahedron]", "Rh": "6 O at 2.06 Å [RhO₆ octahedron, angles 80 to 100°]", "O": "3 Rh at 2.06 Å and 1 Ca at 2.21 Å"}, "shortest_distances_of_other_pairs_Å": {"Rh–Rh": 3.14, "Ca–Rh": 3.68, "Ca–Ca": 3.84}, "lowest_mixture_of_other_formulas": [{"formula": "CaRh3O6", "space_group": "P2_1/c", "share_of_atoms": 0.714, "formation_energy_eV_per_atom": -1.457, "structure_is_by_analogy": true}, {"formula": "CaRh3O4", "space_group": "Pm-3n", "share_of_atoms": 0.191, "formation_energy_eV_per_atom": -1.416, "structure_is_from": "Alexandria"}, {"formula": "CaO", "space_group": "Fm-3m", "share_of_atoms": 0.095, "formation_energy_eV_per_atom": -3.219, "structure_is_from": "the Materials Project"}], "energy_above_that_mixture_meV_per_atom": 22}, "measured": ["Measured on CaRh2O4 (Pnma): volume 10.48 Å³/atom (diffraction)."], "notes_on_the_results": {"notes": ["Through its 4 O, Ca shares corners with 12 Rh. Through its 6 O, Rh shares edges with 6 Rh, and corners with 6 Ca.", "The crystal lies 67 meV per atom above another structure of this formula, a measured one (COD 4000544) in space group Pnma. That structure has a formation energy of −1.662 eV per atom and 10.8 Å³ per atom, and is listed with 28 atoms in its primitive cell. On its own mesh of k-points, that structure's gap is 1.2 eV in r²SCAN.", "The relaxed crystal is itself among the listed phases, one built by analogy.", "No moments survive from a start with parallel spins.", "The band gap is indirect, from L to a point near k = (0.95, 0, 0). The least direct gap lies at X. Here k is in the reciprocal axes of the conventional cell."]}, "run_times": {"relaxation_and_ground_state": ["The learned potential PET-MAD, first guess at the structure, which DFT may not use (14 atoms): 16 s on 4 vCPUs (AMD EPYC).", "r²SCAN single point, 2 runs (14 atoms): 7 s (4×4×4 k-mesh, spin-polarised) and 8 s (6×6×6 k-mesh) on 4 vCPUs (AMD EPYC).", "r²SCAN relaxation (14 atoms, 4×4×4 k-mesh, 4 steps): 11 s on 4 vCPUs (AMD EPYC).", "r²SCAN single point with band energies, 3 runs (14 atoms, 4×4×4 k-mesh): from 7 s (bands at 11 k-points) to 9 s (bands at 20 k-points) on 4 vCPUs (AMD EPYC), summing to 25 s.", "Together these used 4.5 vCPU-minutes."]}}